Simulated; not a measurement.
{"formula": "BaCa6Mg6", "space_group": "Immm", "property": "plasma frequency and Fermi velocity", "method": {"name": "r²SCAN", "program": "The DFT code and BoltzTraP2 26.3.1", "known_error": "In our tests on 28 metals, its plasma frequencies missed the measured ones by 13% in the median and were mostly too high, most of all in the magnets Fe and FeSn, at 1.7 and 2.6 times the measured."}, "notes": ["BoltzTraP2 interpolated the bands from 12189 irreducible k-points. The sums over the Fermi surface are at 300 K, without spin–orbit coupling. The plasma frequency is Drude's, unscreened. All electrons are taken to have one mean free path λ, which isn't calculated. Correlations that make electrons heavier are left out."], "values": {"plasma_frequency_eV": 3.44, "rms_fermi_velocity_1e5_m_per_s": 4.08, "resistivity_times_mean_free_path_1e-16_ohm_m2": 18.6, "lowest_plasma_frequency_eV": 3.22, "highest_plasma_frequency_eV": 3.78, "resistivity_times_mean_free_path_along_best_axis_1e-16_ohm_m2": 15.4, "resistivity_times_mean_free_path_along_worst_axis_1e-16_ohm_m2": 21.7}, "structure": {"cell": {"a": 6.596, "b": 11.567, "c": 11.707}, "sites": [["Ba", "2a", 0, 0, 0], ["Ca", "4g", 0, 0.3484, 0], ["Ca", "4h", 0, 0.3122, 0.5], ["Ca", "4i", 0, 0, 0.342], ["Mg", "4j", 0.5, 0, 0.2313], ["Mg", "8k", 0.25, 0.25, 0.25]], "relaxed_in": "r²SCAN", "starting_structure": "a calculated one from the Alexandria database"}, "ground_state": {"method": "r²SCAN", "program": "dft", "energy_above_hull_meV_per_atom": 46, "magnetic_order": "none"}, "notes_on_the_results": {"notes": ["The plasma frequency is 3.78 eV along a, 3.30 along b and 3.22 along c, with a root mean square of 3.44. On their own k-mesh, these sums have 0.93 states per eV and atom at the Fermi level.", "The resistivity times λ is 15.4 × 10⁻¹⁶ Ω m² along a, 20.0 along b and 21.7 along c, with a harmonic mean of 18.6."]}, "run_times": {"this_property": ["r²SCAN single point with band energies, 20 runs (13 atoms, 96 k-points): from 10 s (bands at 37 k-points) to 98 s (bands at 1,502 k-points) on 16 vCPUs (AMD EPYC), summing to 18 min.", "BoltzTraP2, band interpolation and Boltzmann transport, 5 runs (13 atoms, 10 bands): from 3 s (37 irreducible k-points) to 20 s (1,462 irreducible k-points) on 4 vCPUs, summing to 39 s.", "BoltzTraP2, band interpolation and Boltzmann transport, 2 runs (13 atoms, 10 bands): 60 s (4,508 irreducible k-points) and 7.8 min (12,189 irreducible k-points) on 32 vCPUs (Intel Xeon).", "Together these used 9.4 vCPU-hours."]}}